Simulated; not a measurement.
{"formula": "C20H10F2N2O2", "space_group": "P-1", "property": "point defect", "of": {"defect": "C vacancy", "site": ["C", "2i", 0.3116, 0.5728, 0.873]}, "method": {"name": "DD-RSH-CAM supercell at one k-point, with the atoms held where r²SCAN+rVV10 left them after a search in PBEsol, and corrected for its size", "program": "VASP 6.6.1, with our DFT code for the band gap and the permittivities, and pydefect 0.10.1 for the correction"}, "notes": ["Only the nearest neighbours are listed, so longer bonds may be left out.", "In our tests on nine oxides of Zn, Cd or main-group metals, DD-RSH-CAM's gap was always wider than the measured one, by 0.7 eV on average. So this gap may be too wide, and levels may lie nearer one edge or both than is given.", "The remaining notes are on the crystal's structure and ground state.", "In a crystal of molecules, the gap in r²SCAN+rVV10 was typically 35 to 45% narrower than by G₀W₀ in our tests."], "caution": "Some of these results are doubtful; see the notes after them.", "structure": {"cell": {"a": 6.849, "b": 7.443, "c": 8.296, "alpha": 108.5, "beta": 93.32, "gamma": 111.17}, "sites": [["C", "2i", 0.0596, 0.1546, 0.4293], ["C", "2i", 0.1539, 0.9564, 0.5742], ["C", "2i", 0.2147, 0.1098, 0.5039], ["C", "2i", 0.2203, 0.8485, 0.0526], ["C", "2i", 0.2322, 0.9234, 0.9203], ["C", "2i", 0.2595, 0.5975, 0.1671], ["C", "2i", 0.262, 0.6718, 0.029], ["C", "2i", 0.2844, 0.8288, 0.7645], ["C", "2i", 0.3116, 0.5728, 0.873], ["C", "2i", 0.3233, 0.6523, 0.7423], ["H", "2i", 0.106, 0.2756, 0.3756], ["H", "2i", 0.1834, 0.9278, 0.1728], ["H", "2i", 0.3405, 0.4346, 0.8548], ["H", "2i", 0.3829, 0.1936, 0.5095], ["H", "2i", 0.3623, 0.5795, 0.6207], ["O", "2i", 0.316, 0.9148, 0.6409], ["N", "2i", 0.263, 0.5391, 0.2805], ["F", "2i", 0.2003, 0.0967, 0.9431]], "relaxed_in": "r²SCAN+rVV10", "starting_structure": "a measured one from the Crystallography Open Database"}, "values": {"host_band_gap_eV": 5.42, "stable_charges": [0], "further_charges_may_be_stable": true, "transition_levels": []}, "ground_state": {"method": "r²SCAN+rVV10", "program": "our DFT code", "energy_above_hull_meV_per_atom": 369, "magnetic_order": "none"}, "notes_on_the_results": {"notes": ["Charges from +2 to −2 were calculated, in a supercell of 108 atoms whose images lie 9.4 Å apart. There, at one mean-value k-point, away from Γ, VASP relaxed nine defect structures with PBEsol, and then, with r²SCAN+rVV10, the best at each charge that the defect held. A relaxation stops, often at its first step in the second functional, once it is predicted to gain under 4 meV more in the first or 8 meV in the second, and that gain is counted. One that runs out of steps may have up to 50 meV left. The size correction (after Kumagai and Oba) uses a static permittivity of 2.7 to 4.6 by axis. Of three sites it is on the one that is lowest at a charge of 0, by 0.43 and 2.11 eV in PBEsol. Its other charges were started only there, and on another site its levels may differ. Of the ten sites that C has, only three were calculated.", "VASP then ran DD-RSH-CAM on three of the defect's structures and on the perfect cell, with the atoms held. Those are the states that were stable in r²SCAN or might become so, and the hybrid hasn't tested any other charge. The valence-band top is the perfect cell's highest level, moved by r²SCAN's step from its k-point to the true top, and the gap of 5.4 eV is DD-RSH-CAM's by our DFT code. DD-RSH-CAM's share of exact exchange falls from 100% at short range to 33% at long range, which is the inverse of the crystal's electronic permittivity, and is half way between at 0.4 Å.", "A charge of +1 or −1 isn't counted, since its last carriers may belong to the host, and stay near the defect only in so small a cell. But it may be a real state of the defect.", "As the Fermi level rises through the gap, the defect's charge seems to go from +1 to 0, then −1. (+1/0) isn't settled, and came out 0.54 eV above the valence-band top and 4.87 eV below the conduction-band bottom. (0/−1) isn't settled, and came out 5.29 eV above the valence-band top and 0.13 eV below the conduction-band bottom.", "Counting from the valence-band top, the study from r²SCAN+rVV10's energies, in HSE06's gap of 3.8 eV, has no level in the gap.", "At a charge of 0, one H atom nearby moves 1.9 Å, into the empty site, and then has 1 C at 1.11 Å, while one other H atom moves 1.5 Å towards the site, and 3 atoms have between them formed 1 C–H bond of 1.11 Å and 1 C–C bond of 1.51 Å. At a charge of −1, with one unpaired electron and 56% of the atoms' spin on three C and one N, one H atom nearby moves 1.9 Å, into the empty site, and then has 1 C at 1.11 Å, while one other H atom moves 1.4 Å towards the site, and 3 atoms have between them formed 1 C–H bond of 1.11 Å and 1 C–C bond of 1.52 Å. At a charge of +1, with one unpaired electron and 75% of the atoms' spin on four C, one N and one O, one H atom nearby moves 1.8 Å, into the empty site, and then has 1 C at 1.11 Å, while one other H atom moves 1.5 Å towards the site, and 3 atoms have between them formed 1 C–H bond of 1.11 Å and 1 C–C bond of 1.51 Å.", "At a charge of +1, DD-RSH-CAM leaves a force of 1.8 eV/Å, net of any in the perfect cell, on an atom, so that state might gain up to some tenths of an eV by relaxing.", "The remaining notes are on the crystal's structure and ground state.", "Its volume ends 7% smaller than in the measured structure from which it began. The calculation leaves out thermal and zero-point expansion."], "on_the_method": {"known_error": "This sort of defect wasn't checked systematically, but donors' levels deeper than 0.1 eV were 0.4 eV from measured ones on average, and anion vacancies' 0.2 eV."}}, "run_times": {"this_property": ["Our DFT code, r²SCAN DFPT permittivity and Born charges with their ground state (36 atoms, 36 k-points, further k-points of its own for the field's response): 21 s on 16 vCPUs (Intel Xeon).", "Our DFT code, RPA@r²SCAN dielectric matrix at one q-point with its ground state (36 atoms, 2 k-points, 1,530 empty bands, 150 eV screening cutoff): 57 s on 16 vCPUs (Intel Xeon).", "Our DFT code, DD-RSH-CAM single point (36 atoms, 36 k-points): 97 s on 32 vCPUs (Intel Xeon).", "Our DFT code, DD-RSH-CAM's screened stand-in single point with band energies (36 atoms, 36 k-points, bands at 6 k-points): 97 s on 32 vCPUs (AMD EPYC).", "Our DFT code, r²SCAN single point, 2 runs (36 atoms): 6 s (36 k-points) and 13 s (120 k-points) on 16 vCPUs (AMD EPYC).", "Our DFT code, r²SCAN single point with band energies, 4 runs (36 atoms): from 9 s (60 k-points, bands at 4 k-points) to 16 s (36 k-points, bands at 106 k-points) on 16 vCPUs, summing to 53 s.", "Our DFT code, HSE06 single point with band energies (36 atoms, 36 k-points, bands at 7 k-points): 2.0 min on 32 vCPUs (Intel Xeon).", "Our DFT code, r²SCAN DFPT Γ-point phonons, permittivity and Born charges with their ground state (36 atoms, 36 k-points, further k-points of its own for the field's response): 62 s on 16 vCPUs (Intel Xeon).", "pydefect, finite-size charge corrections, 10 runs: 2 to 3 s each on 4 vCPUs (AMD EPYC), summing to 22 s.", "Its runs, timed or not, include those on the perfect crystal, and the semilocal search for the defect's structures."]}}